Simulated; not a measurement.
{"formula": "C8H16Cl2N2OPtS", "space_group": "P-1", "property": "relaxed structure and formation energy", "method": {"name": "r²SCAN+rVV10", "program": "dft", "known_error": "On molecular and organic crystals with hydrogen in our tests, none with a Hubbard U, it put 14 formation energies 0.1 eV per atom below their measured enthalpies, and made volumes 5% too small, on average. Its competing phases and elements may have used any of our builds. Put on one zero, their energies agreed within 0.13 meV per atom in nine of ten, but about one magnetic run in fifty ended in another state."}, "notes": ["The values with spin–orbit coupling rest on a further run, with no atom moved. All the others leave it out.", "The hull is built from a list of measured and predicted phases of these elements, in the same method. Most of those were relaxed by a learned potential and then loosely by DFT, which in a few left the potential's cell as it was.", "In our tests the cohesive energies of 22 transition metals missed by 0.4 eV per atom on average, and a compound carries its elements' errors in proportion.", "The formation energy leaves out zero-point energy, which matters with so much hydrogen.", "The cohesive energy is relative to free atoms, and not to free molecules.", "An organic compound can lie far above the hull and still keep, since its bonds change only over high barriers.", "The groups are judged by their atoms' distances, and leave out bonds to metals.", "A label such as N1 counts that element's sites, in the structure's order.", "Our list of phases has no other structure of this formula, so none was compared.", "In a crystal of molecules, the gap in r²SCAN+rVV10 was typically 35 to 45% narrower than by G₀W₀ in our tests."], "values": {"formation_energy_eV_per_atom": -0.231, "energy_above_hull_meV_per_atom": 242, "cohesive_energy_eV_per_atom": 4.21, "band_gap_eV": 2.99, "gap_is_direct": false, "least_direct_gap_eV": 3.02, "density_g_per_cm3": 2.44, "volume_Å3_per_atom": 9.98, "magnetic_order": "none", "formation_energy_with_spin_orbit_eV_per_atom": -0.229, "band_gap_with_spin_orbit_eV": 2.95, "least_direct_gap_with_spin_orbit_eV": 2.98, "covalent_groups_of_non_metals_per_formula_unit": {"C6H10N2": 1, "C2H6OS": 1}, "dimensions_of_bonding": 0, "is_polar": false, "nearest_neighbours_Å": {"H–C": 1.09, "N–C": 1.16, "O–S": 1.47, "N–Pt": 1.96, "Pt–Cl": 2.29}, "neighbours": {"N1": "3 C (1 at 1.29 and 2 at 1.48 Å)", "N2": "1 C at 1.16 Å and 1 Pt at 1.96 Å (C–N–Pt 178°)", "H1, H2, H3, H4, H5, H6, H7, H8, H9, H10, H11, H12, H13, H14, H15 and H16": "1 C at 1.09 to 1.10 Å", "Pt": "1 N at 1.96 Å, 1 S at 2.20 Å and 2 Cl at 2.29 and 2.34 Å [PtNSCl₂ square]", "C1 and C4": "2 H at 1.09 to 1.10 Å (108 to 109° apart), 1 N at 1.48 Å and 1 C at 1.52 Å (N–C–C 109 to 110°)", "C2 and C8": "3 H at 1.09 Å and 1 S at 1.78 Å", "C3": "2 N at 1.16 and 1.29 Å (178° apart)", "C5, C6 and C7": "2 H at 1.09 to 1.10 Å (107 to 109° apart) and 2 C at 1.52 to 1.53 Å (C–C–C 110°)", "O": "1 S at 1.47 Å", "S": "1 O at 1.47 Å, 2 C at 1.78 Å and 1 Pt at 2.20 Å", "Cl1 and Cl2": "1 Pt at 2.29 to 2.34 Å"}, "lowest_mixture_of_other_formulas": [{"formula": "NH4Cl", "space_group": "P-43m", "share_of_atoms": 0.387, "formation_energy_eV_per_atom": -0.706, "structure_is_from": "the Materials Project"}, {"formula": "CH4", "space_group": "I-43m", "share_of_atoms": 0.242, "formation_energy_eV_per_atom": -0.258, "structure_is_from": "the Materials Project"}, {"formula": "C", "share_of_atoms": 0.21}, {"formula": "H2O", "space_group": "R-3", "share_of_atoms": 0.097, "formation_energy_eV_per_atom": -1.067, "structure_is_from": "the Materials Project"}, {"formula": "PtS", "space_group": "P4_2/mmc", "share_of_atoms": 0.065, "formation_energy_eV_per_atom": -0.518, "structure_is_from": "the Materials Project"}], "energy_above_that_mixture_meV_per_atom": 242}, "structure": {"cell": {"a": 7.733, "b": 8.203, "c": 9.861, "alpha": 85.83, "beta": 86.23, "gamma": 83.37}, "sites": [["N", "2i", 0.2314, 0.2171, 0.2077], ["N", "2i", 0.2282, 0.0741, 0.4349], ["H", "2i", 0.0254, 0.3973, 0.1649], ["H", "2i", 0.0839, 0.6381, 0.506], ["H", "2i", 0.1239, 0.1084, 0.0507], ["H", "2i", 0.1649, 0.4449, 0.2895], ["H", "2i", 0.1425, 0.3878, 0.9163], ["H", "2i", 0.1688, 0.5603, 0.667], ["H", "2i", 0.2055, 0.6067, 0.0649], ["H", "2i", 0.2603, 0.4718, 0.5136], ["H", "2i", 0.2833, 0.7855, 0.315], ["H", "2i", 0.3184, 0.001, 0.112], ["H", "2i", 0.3457, 0.4561, 0.8673], ["H", "2i", 0.3601, 0.147, 0.8813], ["H", "2i", 0.3984, 0.4842, 0.1128], ["H", "2i", 0.4577, 0.6211, 0.3379], ["H", "2i", 0.4919, 0.2129, 0.0038], ["H", "2i", 0.4996, 0.8319, 0.3462], ["Pt", "2i", 0.2232, 0.9603, 0.617], ["C", "2i", 0.1613, 0.3921, 0.1916], ["C", "2i", 0.1988, 0.5834, 0.5585], ["C", "2i", 0.2267, 0.1415, 0.3272], ["C", "2i", 0.2533, 0.1227, 0.084], ["C", "2i", 0.2666, 0.4801, 0.08], ["C", "2i", 0.2747, 0.3903, 0.9493], ["C", "2i", 0.358, 0.2137, 0.9734], ["C", "2i", 0.4037, 0.7439, 0.3652], ["O", "2i", 0.489, 0.3485, 0.3893], ["S", "2i", 0.3544, 0.7277, 0.544], ["Cl", "2i", 0.0711, 0.1988, 0.7018], ["Cl", "2i", 0.2172, 0.834, 0.832]], "relaxed_in": "r²SCAN+rVV10", "before_relaxation": {"source": "a measured one from the Crystallography Open Database", "space_group": "P-1", "cell": {"a": 7.902, "b": 8.349, "c": 9.912, "alpha": 85.66, "beta": 87.38, "gamma": 81.94}, "sites": [["N", "2i", 0.2254, 0.2151, 0.2063], ["N", "2i", 0.2276, 0.0749, 0.4324], ["H", "2i", 0.0419, 0.4049, 0.1603], ["H", "2i", 0.1001, 0.631, 0.513], ["H", "2i", 0.1323, 0.1166, 0.0468], ["H", "2i", 0.166, 0.4401, 0.275], ["H", "2i", 0.1691, 0.3885, 0.9135], ["H", "2i", 0.1735, 0.5659, 0.6577], ["H", "2i", 0.221, 0.5842, 0.0621], ["H", "2i", 0.2549, 0.4854, 0.5239], ["H", "2i", 0.2869, 0.7822, 0.3199], ["H", "2i", 0.2998, 0.0089, 0.1072], ["H", "2i", 0.3585, 0.4332, 0.8832], ["H", "2i", 0.3628, 0.1479, 0.8932], ["H", "2i", 0.3875, 0.469, 0.1155], ["H", "2i", 0.438, 0.6338, 0.3366], ["H", "2i", 0.4746, 0.1958, 0.0111], ["H", "2i", 0.4775, 0.8159, 0.343], ["Pt", "2i", 0.2224, 0.9616, 0.6148], ["C", "2i", 0.1622, 0.3895, 0.1882], ["C", "2i", 0.2035, 0.5869, 0.5616], ["C", "2i", 0.224, 0.141, 0.3263], ["C", "2i", 0.2457, 0.1212, 0.0836], ["C", "2i", 0.2716, 0.4699, 0.0814], ["C", "2i", 0.2842, 0.3809, 0.9511], ["C", "2i", 0.357, 0.2036, 0.9783], ["C", "2i", 0.3932, 0.7416, 0.3659], ["O", "2i", 0.4897, 0.3451, 0.3909], ["S", "2i", 0.3518, 0.7289, 0.544], ["Cl", "2i", 0.0799, 0.1997, 0.6955], ["Cl", "2i", 0.2141, 0.8355, 0.8271]]}}, "measured": ["Measured at 120 K: a = 7.902 Å, b = 8.349 Å, c = 9.912 Å, α = 85.66°, β = 87.38° and γ = 81.94° (Anisimova et al., Dalton transactions, 2010; COD 7026800). The relaxed volume is 4.1% smaller. In the measured cell, the relaxed fractional coordinates put every atom but H within 0.11 Å of its measured place, and every H within 0.26 Å. A measured place of H is often rough, above all where it was found with X-rays, which hardly see H and put it too near the atom that it is bonded to."], "notes_on_the_results": {"notes": ["DFT reaches this structure both by itself and after a learned potential has taken the relaxation's first steps. No distortion of lower symmetry was looked for, except any that an order of spins or orbitals brings, so the crystal may be unstable against one.", "The strongest bonds, judged by their lengths, form separate PtC₈ON₂H₁₆SCl₂ groups, and the shortest contact between those is H–H at 2.12 Å. Between atoms other than H it is C–O at 2.91 Å.", "The formation energy is relative to N₂ molecules, H₂ molecules, fcc Pt, graphite, O₂ molecules, orthorhombic S₈ and Cl₂ molecules.", "No moments survive from a start with parallel spins.", "The band gap is indirect, from the zone-boundary point k = (0.5, 0, 0.5) to the zone-boundary point k = (0, 0.5, 0). The least direct gap lies at a point near k = (0.44, −0.27, 0.21). Here k is in the reciprocal axes of the conventional cell."]}, "run_times": {"relaxation_and_ground_state": ["The learned potential PET-MAD, first guess at the structure, which DFT may not use (62 atoms): 46 s on 4 vCPUs (Intel Xeon).", "r²SCAN+rVV10 single point, 3 runs (62 atoms): from 8 s (12 k-points) to 17 s (18 k-points, spin-polarised) on 16 vCPUs (AMD EPYC), summing to 40 s.", "r²SCAN+rVV10 relaxation, 5 runs (62 atoms): from 14 s (20 k-points, 2 steps) to 51 s (18 k-points, 14 steps) on 16 vCPUs (AMD EPYC), summing to 2.3 min.", "r²SCAN+rVV10 single point with band energies, 3 runs (62 atoms, 20 k-points): from 10 s (bands at 15 k-points) to 31 s (bands at 95 k-points) on 16 vCPUs (AMD EPYC), summing to 65 s.", "r²SCAN+rVV10+SOC single point with band energies (62 atoms, 12 k-points, bands at 14 k-points): 27 s on 16 vCPUs (AMD EPYC).", "Together these used 75 vCPU-minutes."]}}